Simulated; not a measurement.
{"title": "The residual resistivity of Al3Sc (L12) with Cl on sites of Al, 5.8 for each 100 of all its sites, which is 8% of its Al sites", "composition, at.%": {"Sc": 25.0, "Al": 69.2, "Cl": 5.8}, "the perfect crystal": "Al3Sc (L12), Pm-3m (221)", "series": ["The residual resistivity of Al3Sc (L12) with Cl on sites of Al", "The residual resistivity of Al3Sc (L12) with defects, about 6 for each 100 of all the crystal's sites", "The residual resistivity of aluminides with Cl on sites of Al, about 6 for each 100 of all the crystal's sites"], "method": "The Kubo–Greenwood formula, summed by our own script on the levels and velocities of plane-wave PAW DFT in VASP 6.6.1, in r²SCAN, PBEsol and LDA, all on structures that PBEsol relaxed at 400 eV on 2×2×2 k-points. Each method has one self-consistent run on each cell, on 8 other inequivalent k-points, at 400 eV, with a Gaussian smearing of 0.1 eV and the PBE PAW datasets Al, Cl and Sc_sv. The runs have no spin, and no moments were tried. A periodic cell conducts perfectly by itself, so each one's conductivity, as a mean over directions, was summed with an added scattering rate η of 0.1 to 0.5 eV (a Lorentzian's half width), and fitted to 1/(ρ + aη) + cη. The result is the cells' mean ρ, and the extrapolation is our own. The atoms are at rest, so it leaves out phonons, as well as grain boundaries, surfaces, spin–orbit coupling and localisation beyond the cell.", "structures found by": "Three supercells of different shapes each had 52 Sc and 156 Al sites. In each, 12 random Al atoms were replaced by Cl. Each cell was shaken and relaxed on the learned potential PET-MAD, and PBEsol then relaxed its atoms and its cell. The disorder is frozen in, and wasn't annealed. We didn't calculate whether the crystal would hold so much, or would hold it in this form, so a real film may instead have other defects, clusters or a second phase.", "our tests": "We compared about 680 of our results with about 3 defects for each 100 sites, in PBEsol, with the dilute limit by another method and program, which they needn't match exactly. In hosts with ample carriers, about 530 defects with no spin gave a median of 0.99 times that limit, with four fifths between 0.78 and 1.22 times, and all between 0.3 and 2.5. Another 70 weak scatterers, whose limit is under 5 µΩ·cm, gave 0.8 to 2.3 times, and 34 that were run with spin 0.2 to 1.9. In semimetals and other hosts with few carriers, 46 gave 0.1 to 3.3 times. That leaves out the cases that we call unresolved and ten whose guests lay in another place, and no larger amount was compared. The functionals share these errors, so their spread is no bound on them.", "lab check": "This method narrowly passed its lab check on crystals. r²SCAN (or PBEsol, for three with moments) was off by a factor of 1.32 on average, where our limit for passing is 1.35, against the measured residual resistivities of 21 crystals with 2 to 26% of vacancies or solutes. It gave 0.6 to 1.3 times the measured value, but 3.5 times for one nitride whose perfect crystal is unstable. It put in the right order all ten pairs that differ only in amount, and whose measured values differ by over 20%. None had interstitials or exchanged atoms, and none was of NiAl, TiN, Ru, Mo, Rh or Ir.", "doubts": ["Some of these results are doubtful; see the notes after them."], "results": {"r²SCAN": {"the residual resistivity, in µΩ·cm": 103, "the same from each cell alone, µΩ·cm": [111, 105, 92.0], "the same from η of 0.2 to 0.6 eV, µΩ·cm": 105, "the same for the perfect crystal, which should give zero, µΩ·cm": 0.2, "states at the Fermi level, per eV and atom": 0.37, "the perfect crystal's states there": 0.29}, "PBEsol": {"the residual resistivity, in µΩ·cm": 98.9, "the same from each cell alone, µΩ·cm": [107, 102, 88.0], "the same from η of 0.2 to 0.6 eV, µΩ·cm": 101, "the same for the perfect crystal, which should give zero, µΩ·cm": 0.3, "states at the Fermi level, per eV and atom": 0.4, "the perfect crystal's states there": 0.31}, "LDA": {"the residual resistivity, in µΩ·cm": 98.9, "the same from each cell alone, µΩ·cm": [107, 102, 87.7], "the same from η of 0.2 to 0.6 eV, µΩ·cm": 101, "the same for the perfect crystal, which should give zero, µΩ·cm": 0.3, "states at the Fermi level, per eV and atom": 0.4, "the perfect crystal's states there": 0.31}}, "the methods' range, as % of their mean": 4, "the resistivity over the number of defects for each 100 of all the sites, µΩ·cm": {"r²SCAN": 18, "PBEsol": 17, "LDA": 17}, "each element's rough share of the states at the Fermi level within the atoms' spheres, in r²SCAN, %": {"Sc": 65, "Al": 30, "Cl": 5}, "the relaxed cells, in PBEsol": {"density, g/cm³": 3.06, "the perfect crystal's density, g/cm³": 3.09, "swelling over the perfect crystal with as many sites, % by volume (unsure by 0.5 points or more)": 2.5, "the largest principal strain of any cell against the perfect crystal, at equal volumes, % (unsure by up to 2 points)": 0.5, "rms move of the atoms from their sites, Å": 0.17, "shortest and typical distance from an atom of the first element to the nearest of the second, Å": {"Cl–Cl": [2.82, 3.54], "Cl–Sc": [2.54, 2.63], "Cl–Al": [2.39, 2.6], "Sc–Sc": [3.58, 4.05], "Sc–Al": [2.77, 2.85], "Al–Al": [2.67, 2.8]}}, "the first cell": {"vectors, Å": [[0.003, 8.2, -12.305], [-0.009, 12.356, 8.24], [16.45, -0.006, -0.009]], "atoms, Å": [["Al", 0.01, 10.21, -10.27], ["Al", 2.08, 8.12, -10.23], ["Al", 2.06, 1.91, 0.09], ["Al", 0.01, 6.24, -2.02], ["Al", 2.06, 6.25, -4.14], ["Al", 0.06, 6.11, 2.02], ["Al", 2.08, 4.07, 2.0], ["Al", 2.08, 6.21, 0.02], ["Al", 0.07, 10.25, -6.15], ["Al", 2.07, 8.2, -6.13], ["Al", 2.12, 10.23, -8.23], ["Al", 0.0, 10.29, -2.03], ["Al", 2.06, 8.28, -2.04], ["Al", 2.04, 10.28, -4.09], ["Al", 0.13, 10.23, 2.01], ["Al", 2.14, 8.21, 2.06], ["Al", 2.1, 10.3, -0.01], ["Al", 0.12, 10.36, 6.23], ["Al", 2.01, 16.4, -6.06], ["Al", 2.02, 10.24, 4.14], ["Al", 0.11, 14.21, -6.32], ["Al", 2.08, 12.28, -6.2], ["Al", 2.1, 14.3, -8.2], ["Al", 16.26, 14.32, -2.05], ["Al", 1.98, 12.29, -2.07], ["Al", 1.93, 14.29, -4.26], ["Al", 16.43, 14.36, 2.14], ["Al", 2.06, 12.28, 2.06], ["Al", 1.95, 14.38, 0.2], ["Al", 16.35, 1.92, -2.04], ["Al", 2.08, 12.37, 6.18], ["Al", 2.05, 14.25, 4.0], ["Al", 16.36, 18.6, -2.02], ["Al", 2.09, 18.52, -4.14], ["Al", 16.42, 6.15, -6.12], ["Al", 2.07, 4.14, -6.14], ["Al", 2.11, 6.19, -8.09], ["Al", 4.05, 10.24, -10.31], ["Al", 6.19, 8.05, -10.31], ["Al", 6.11, 1.98, 0.23], ["Al", 4.0, 6.3, -2.05], ["Al", 6.13, 6.23, -4.11], ["Al", 4.01, 6.05, 2.07], ["Al", 6.17, 4.19, 1.96], ["Al", 6.18, 6.17, 0.0], ["Al", 4.05, 10.26, -6.06], ["Al", 6.17, 8.15, -6.04], ["Al", 4.13, 10.36, -2.04], ["Al", 6.19, 8.24, -2.01], ["Al", 6.2, 10.3, -4.09], ["Al", 4.09, 10.33, 2.05], ["Al", 6.18, 10.39, -0.04], ["Al", 4.05, 10.2, 6.19], ["Al", 6.18, 16.4, -6.14], ["Al", 6.18, 10.26, 4.11], ["Al", 4.12, 14.34, -6.11], ["Al", 6.2, 12.4, -6.04], ["Al", 6.2, 14.27, -8.12], ["Al", 6.21, 12.39, -2.04], ["Al", 6.2, 14.38, -4.05], ["Al", 4.09, 14.4, 2.04], ["Al", 6.18, 12.31, 2.08], ["Al", 6.23, 14.43, 0.12], ["Al", 4.29, 1.88, -2.07], ["Al", 6.06, 12.09, 6.18], ["Al", 6.02, 14.36, 3.96], ["Al", 4.13, 18.49, -1.97], ["Al", 6.23, 16.5, -1.98], ["Al", 6.15, 18.42, -4.06], ["Al", 4.12, 6.19, -6.1], ["Al", 6.16, 4.16, -6.03], ["Al", 6.19, 6.2, -8.14], ["Al", 8.33, 10.27, -10.36], ["Al", 10.27, 8.21, -10.23], ["Al", 10.32, 2.07, -0.01], ["Al", 8.43, 6.3, -2.01], ["Al", 10.36, 4.13, -2.02], ["Al", 10.28, 6.18, -4.09], ["Al", 8.36, 6.07, 2.11], ["Al", 10.33, 4.11, 2.07], ["Al", 10.34, 6.18, 0.04], ["Al", 8.34, 10.28, -6.03], ["Al", 10.25, 8.21, -6.1], ["Al", 10.28, 10.26, -8.18], ["Al", 8.2, 10.31, -2.05], ["Al", 10.34, 8.26, -2.04], ["Al", 10.32, 10.29, -4.05], ["Al", 8.29, 10.34, 2.09], ["Al", 10.19, 8.13, 2.11], ["Al", 10.17, 10.3, -0.11], ["Al", 8.24, 10.3, 6.22], ["Al", 10.36, 16.42, -6.11], ["Al", 10.25, 10.29, 4.22], ["Al", 8.29, 14.37, -6.12], ["Al", 10.32, 12.33, -6.13], ["Al", 10.29, 14.35, -8.19], ["Al", 8.27, 14.41, -2.0], ["Al", 10.32, 12.36, -2.03], ["Al", 10.33, 14.39, -4.06], ["Al", 8.2, 14.44, 2.16], ["Al", 10.19, 12.48, 2.14], ["Al", 10.27, 14.42, 0.05], ["Al", 10.28, 12.37, 6.25], ["Al", 10.31, 14.45, 4.18], ["Al", 8.23, 18.5, -1.99], ["Al", 10.26, 16.45, -1.96], ["Al", 10.25, 18.51, -4.0], ["Al", 8.22, 6.17, -6.09], ["Al", 10.19, 4.07, -6.09], ["Al", 10.19, 6.17, -8.2], ["Al", 12.35, 10.26, -10.24], ["Al", 14.37, 8.23, -10.22], ["Al", 14.41, 2.04, 0.01], ["Al", 12.35, 6.18, -2.06], ["Al", 14.45, 4.09, -2.03], ["Al", 14.49, 6.17, -4.0], ["Al", 12.34, 6.19, 2.07], ["Al", 14.42, 4.11, 2.02], ["Al", 14.44, 6.14, -0.02], ["Al", 12.32, 10.23, -6.12], ["Al", 14.48, 8.32, -6.13], ["Al", 14.41, 10.22, -8.23], ["Al", 12.37, 10.3, -2.02], ["Al", 14.42, 8.22, -2.02], ["Al", 14.41, 10.31, -4.07], ["Al", 14.51, 8.04, 1.99], ["Al", 14.49, 10.29, -0.03], ["Al", 12.18, 10.36, 6.3], ["Al", 12.26, 14.37, -6.29], ["Al", 14.44, 12.15, -6.25], ["Al", 14.43, 14.27, -8.25], ["Al", 12.3, 14.41, -1.95], ["Al", 14.39, 12.32, -2.0], ["Al", 12.31, 14.39, 2.14], ["Al", 14.41, 12.52, 1.97], ["Al", 14.37, 14.43, 0.01], ["Al", 12.39, 2.08, -2.0], ["Al", 14.35, 12.35, 6.28], ["Al", 14.39, 14.38, 4.19], ["Al", 12.3, 18.51, -1.93], ["Al", 14.34, 16.46, -1.94], ["Al", 14.34, 18.52, -3.91], ["Al", 14.5, 16.31, 2.14], ["Al", 14.5, 6.13, -8.28], ["Cl", 2.01, 3.71, -2.13], ["Cl", 1.27, 16.65, -2.26], ["Cl", 6.42, 4.45, -1.8], ["Cl", 6.19, 10.18, -8.1], ["Cl", 6.14, 7.91, 1.76], ["Cl", 3.55, 14.77, -1.76], ["Cl", 7.71, 1.91, -2.39], ["Cl", 11.94, 10.27, 1.68], ["Cl", 14.6, 8.77, 5.72], ["Cl", 14.15, 10.72, 3.55], ["Cl", 14.07, 14.63, -4.64], ["Cl", 12.71, 6.03, -6.32], ["Sc", -0.01, 20.52, -4.05], ["Sc", 0.07, 4.1, -4.04], ["Sc", 0.07, 4.07, -0.05], ["Sc", 0.03, 8.19, -8.18], ["Sc", 16.44, 8.23, -4.09], ["Sc", 0.05, 8.23, 0.03], ["Sc", 0.04, 8.15, 4.12], ["Sc", 0.04, 12.23, -8.28], ["Sc", 16.44, 12.31, -4.11], ["Sc", 0.0, 12.35, 0.03], ["Sc", 16.4, 12.28, 4.14], ["Sc", 16.09, 16.25, -4.33], ["Sc", 0.0, 16.45, 0.09], ["Sc", 4.13, 20.5, -4.06], ["Sc", 4.02, 4.09, -4.03], ["Sc", 4.08, 4.08, -0.12], ["Sc", 4.18, 8.25, -8.18], ["Sc", 4.12, 8.28, -4.06], ["Sc", 4.16, 8.28, 0.01], ["Sc", 4.11, 8.19, 4.14], ["Sc", 4.19, 12.25, -8.21], ["Sc", 4.11, 12.32, -4.1], ["Sc", 4.13, 12.42, -0.04], ["Sc", 4.09, 12.29, 4.1], ["Sc", 4.1, 16.35, -3.99], ["Sc", 4.16, 16.47, 0.09], ["Sc", 8.21, 0.01, -0.01], ["Sc", 8.17, 4.09, -3.93], ["Sc", 8.28, 4.12, -0.01], ["Sc", 8.18, 8.29, -8.19], ["Sc", 8.23, 8.23, -4.05], ["Sc", 8.23, 8.26, 0.04], ["Sc", 8.26, 8.23, 4.16], ["Sc", 8.2, 12.24, -8.2], ["Sc", 8.28, 12.35, -4.07], ["Sc", 8.25, 12.37, 0.05], ["Sc", 8.23, 12.35, 4.18], ["Sc", 8.25, 16.43, -4.06], ["Sc", 8.2, 16.48, 0.09], ["Sc", 12.33, 8.2, -12.25], ["Sc", 12.38, 4.13, -4.11], ["Sc", 12.39, 4.13, 0.0], ["Sc", 12.32, 8.17, -8.13], ["Sc", 12.37, 8.23, -4.08], ["Sc", 12.37, 8.26, 0.04], ["Sc", 12.47, 8.3, 4.12], ["Sc", 12.36, 12.28, -8.2], ["Sc", 12.41, 12.37, -4.09], ["Sc", 12.33, 12.34, 0.05], ["Sc", 12.32, 12.38, 4.22], ["Sc", 12.33, 16.44, -4.0], ["Sc", 12.3, 16.47, 0.13]]}, "notes_on_the_results": {"doubts": ["In the relaxation up to 6 of a cell's atoms on sites moved by over 0.6 Å, so many of its defects may have changed their form, and the name says only how they began."]}, "run_times": ["relaxations with the learned potential PET-MAD, and not DFT, 4 runs (208 atoms): 45 to 59 s each on 4 vCPUs (AMD EPYC, Intel Xeon).", "PBEsol relaxation, in VASP, 6 runs (208 atoms): 578 to 6,159 s each on 32 vCPUs (AMD EPYC).", "r²SCAN single point with optical matrix elements, in VASP, 6 runs (208 atoms): 1,644 to 2,415 s each on 32 vCPUs (AMD EPYC, Intel Xeon).", "PBEsol single point with optical matrix elements, in VASP, 6 runs (208 atoms): 1,026 to 2,262 s each on 32 vCPUs (AMD EPYC, Intel Xeon).", "LDA single point with optical matrix elements, in VASP, 6 runs (208 atoms): 1,218 to 2,416 s each on 32 vCPUs (AMD EPYC, Intel Xeon)."]}